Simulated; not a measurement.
{"formula": "U2Os3Si5", "space_group": "C2/c", "property": "orbital make-up of the electronic states", "method": {"name": "r²SCAN, with Löwdin's projections of the states", "program": "our DFT code", "known_error": "In our tests on 61 crystals, our DFT code and VASP agreed within 0.05 eV on a centre and 1 point on a share nine times in ten, but another choice of orbitals often changes a share by 10 to 60% of itself, and typically moves a centre by 0.1 eV, or by 0.3 for an early metal's d and 0.7 for a metal's p."}, "notes": ["Our DFT code projects the states on free atoms' orbitals, made orthogonal by Löwdin's method, and our own script averages over energy, so counts and shares are approximate.", "A shell's centre is the mean energy of the middle 80% of its filled states, over all its element's atoms, and its marks are the means around their 10% and 90% points. Its count includes its share of the bonds, so a formally empty shell has one too.", "Energies are from the Fermi level, and states are counted down to −12 eV, or −17 for U 6d and Si 3p. A shell may have gaps between its marks, so its centre is a mean and needn't be a level. Weight in a distant band can pull a mark far out, and the centre too.", "In reality the 5f states of U are much changed by spin–orbit coupling and by correlation, which are left out, so their figures are only a rough guide.", "Densities of states are of both spins, and are converged to about 5%, except beside narrow peaks and in dips. Those at the Fermi level are averaged over about 0.1 eV, so beside a steep edge they take in its tail.", "The rest of the states lies in shells that aren't named, such as most elements' outer s, or in no orbital, as between the atoms. Most metals' empty p shells aren't projected on, so their neighbours' counts and shares take in part of that weight.", "The d shell of U is wide enough to take in part of the neighbours' states, so its weight in the filled states and at the Fermi level can be too high.", "These states are calculated without spin–orbit coupling, which would split Os 5d.", "The remaining notes are on the crystal's structure and ground state.", "A partly filled 5f shell has several states in r²SCAN, and a calculation can end in one that is up to 0.1 eV per atom above the lowest, with another gap and another ranking of the magnetic orders. In our tests, r²SCAN's volumes for metals with moments on uranium ran from 4% too small to 7% too large.", "DFT can miss strong correlation in the 5f bands of uranium, so the real states at the Fermi level may be quite different.", "r²SCAN can give a metal moments that are too large, or that the real one lacks, and can choose the wrong order."], "caution": "The crystal's structure or ground state is in some doubt; see the notes after the results.", "structure": {"cell": {"a": 11.176, "b": 11.763, "c": 5.821, "beta": 119.66}, "sites": [["U", "8f", 0.233, 0.1358, 0.2383], ["Os", "4e", 0, 0.5016, 0.25], ["Os", "8f", 0.101, 0.1437, 0.6388], ["Si", "4e", 0, 0.0154, 0.25], ["Si", "4e", 0, 0.2736, 0.25], ["Si", "4e", 0, 0.7058, 0.25], ["Si", "8f", 0.1618, 0.4004, 0.1664]], "relaxed_in": "r²SCAN", "starting_structure": "a calculated one from the Materials Project"}, "values": {"filled_shells": {"U 6d": {"electrons_per_atom": 2.9, "centre_eV": -3.47, "lower_mark_eV": -8.8, "upper_mark_eV": -0.8}, "U 5f": {"electrons_per_atom": 2.9, "centre_eV": -0.73, "lower_mark_eV": -2.8, "upper_mark_eV": -0.2}, "Os 5d": {"electrons_per_atom": 7.1, "centre_eV": -3.12, "lower_mark_eV": -6.0, "upper_mark_eV": -1.1}, "Si 3p": {"electrons_per_atom": 2.6, "centre_eV": -4.07, "lower_mark_eV": -7.9, "upper_mark_eV": -1.2}}, "states_at_the_fermi_level_per_eV_per_atom": 0.49, "mean_states_per_eV_per_atom_in_ranges_from_the_fermi_level": {"−1.5 to 0 eV": 0.8, "−0.3 to 0 eV": 0.74, "0 to 0.3 eV": 0.47, "0 to 1.5 eV": 0.83}, "shares_at_the_fermi_level_percent": {"U 5f": 56, "Os 5d": 17, "Si 3p": 12, "U 6d": 10, "the rest": 5}, "states_at_the_fermi_level_per_eV_per_atom_of_its_element": {"U 6d": 0.25, "U 5f": 1.38, "Os 5d": 0.27, "Si 3p": 0.12}}, "ground_state": {"method": "r²SCAN", "program": "our DFT code", "energy_above_hull_meV_per_atom": 0, "magnetic_order": "antiferromagnetic"}, "notes_on_the_results": {"notes": ["Within 1.5 eV of the Fermi level the density of states, per eV and atom and averaged over about 0.1 eV, is highest (1.58) at the upper end of that range. Within 1.5 eV of the Fermi level it is lowest (0.47) at +0.10 eV.", "The remaining notes are on the crystal's structure and ground state.", "The ground state's moments on uranium are the spins alone, without the orbital moments that spin–orbit coupling brings. The real moments on uranium, and their order, may be quite different, and in many such metals they vanish.", "Spin–orbit coupling takes the ground state's density of states at the Fermi level from 0.49 to 0.77 per eV per atom. So large a change may come from a sharp peak, and is then unreliable."]}, "run_times": {"this_property": ["Our DFT code, r²SCAN single point with density of states (20 atoms, 175 k-points, 1,053-point k-mesh for the density of states, spin-polarised): 24 min on 16 vCPUs (AMD EPYC)."]}}